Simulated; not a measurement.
{"formula": "C6H11N9O10", "space_group": "P2_1", "property": "effective masses", "method": {"name": "r²SCAN+rVV10 without spin–orbit coupling or phonons, as the bare bands' conductivity masses, averaged over each edge's carriers at 300 K", "program": "The DFT code and BoltzTraP2 26.3.1"}, "notes": ["A carrier's mass is the harmonic mean over directions.", "The distance to the next band is the least at one k-point, among the states within 0.1 eV of the edge.", "A density-of-states mass gives the effective density of states at 300 K, and can lie under the conductivity mass where a band isn't parabolic.", "Values are capped at 50 mₑ. A heavier mass is only rough, and the interpolation's noise can make it far too light.", "Coordinates of k are in the reciprocal axes of the conventional cell.", "The remaining notes are on the crystal's structure and ground state.", "In a crystal of molecules, the gap in r²SCAN+rVV10 was typically 35 to 45% narrower than by G₀W₀ in our tests."], "caution": "Some of these results are doubtful; see the notes after them.", "values": {"electron_mass_mₑ": 24, "electron_masses_by_direction_mₑ": {"along b": 8.2, "at 5° from a": "over 50", "at 5° from the normal to the ab plane": "over 50"}, "electron_density_of_states_mass_mₑ": 17, "effective_density_of_conduction_states_at_300_K_per_cm3": 1.8e+21, "conduction_bottom_at": "near k = (0, 0.4, 0)", "distance_to_the_next_conduction_band_eV": 0.0, "hole_mass_mₑ": 7.5, "hole_masses_by_direction_mₑ": {"along b": 5.6, "at 6° from c": 5.7, "at 6° from the normal to the bc plane": 21}, "hole_density_of_states_mass_mₑ": 6.3, "effective_density_of_valence_states_at_300_K_per_cm3": 4e+20, "valence_top_at": "zone-boundary point k = (0.5, 0, 0)", "distance_to_the_next_valence_band_eV": 0.01}, "structure": {"cell": {"a": 10.729, "b": 5.416, "c": 12.194, "beta": 108.73}, "sites": [["C", "2a", 0.0747, 0, 0.2201], ["C", "2a", 0.1686, 0.5442, 0.9041], ["C", "2a", 0.2531, 0.6556, 0.7428], ["C", "2a", 0.3272, 0.893, 0.8961], ["C", "2a", 0.3641, 0.9082, 0.624], ["C", "2a", 0.388, 0.464, 0.2951], ["H", "2a", 0.0353, 0.8312, 0.2439], ["H", "2a", 0.1191, 0.1138, 0.2965], ["H", "2a", 0.149, 0.9557, 0.1798], ["H", "2a", 0.1568, 0.4932, 0.5409], ["H", "2a", 0.1676, 0.3535, 0.8762], ["H", "2a", 0.2066, 0.5561, 0.9978], ["H", "2a", 0.2949, 0.821, 0.5491], ["H", "2a", 0.3175, 0.4776, 0.342], ["H", "2a", 0.3428, 0.3709, 0.2126], ["H", "2a", 0.3602, 0.1077, 0.6135], ["H", "2a", 0.4204, 0.6469, 0.2802], ["O", "2a", 0.0458, -0.0039, 0.6941], ["O", "2a", 0.0615, 0.991, 0.5211], ["O", "2a", 0.1018, 0.9731, 0.9619], ["O", "2a", 0.1071, 0.4192, 0.1309], ["O", "2a", 0.1327, 0.4926, 0.4528], ["O", "2a", 0.1933, 0.4952, 0.6751], ["O", "2a", 0.369, 0.8291, 0.0888], ["O", "2a", 0.3728, 0.0298, 0.3802], ["O", "2a", 0.4046, 0.1945, 0.0308], ["O", "2a", 0.4152, 0.4658, 0.564], ["N", "2a", -0.0003, 0.4937, 0.4106], ["N", "2a", 0.0077, 0.8513, 0.8997], ["N", "2a", 0.0344, 0.631, 0.8614], ["N", "2a", 0.2572, 0.6818, 0.8569], ["N", "2a", 0.3265, 0.8512, 0.7257], ["N", "2a", 0.3693, 0.9787, 0.014], ["N", "2a", 0.3707, 0.9976, 0.8202], ["N", "2a", 0.4862, 0.0962, 0.3945], ["N", "2a", 0.4958, 0.8299, 0.6363]], "relaxed_in": "r²SCAN+rVV10", "starting_structure": "a measured one from the Crystallography Open Database"}, "ground_state": {"method": "r²SCAN+rVV10", "program": "dft", "energy_above_hull_meV_per_atom": 580, "magnetic_order": "none"}, "notes_on_the_results": {"notes": ["Electrons, whose edge lies at a point near k = (0, 0.4, 0): 8.25 mₑ along b, 380 at 5° from a and 1700 at 5° from the normal to the ab plane, with a harmonic mean of 24.1. Their density-of-states mass, with all bands and valleys, is 17.2 mₑ. At the edge's own wavevector, the next band lies 0.03 eV higher. Among the states within 0.1 eV of the edge, that vertical distance falls to zero.", "HSE06 puts the valence top at Γ, so the holes' masses may differ from these.", "The remaining notes are on the crystal's structure and ground state.", "Its volume ends 6% smaller than in the measured structure from which it began. The calculation leaves out thermal and zero-point expansion."], "on_the_method": {"known_error": "We have no test on crystals of molecules or on bands as narrow as its electrons' and holes', whose masses depend strongly on the functional, and whose real carriers often hop as small polarons."}}, "run_times": {"this_property": ["r²SCAN+rVV10 single point with band energies, 6 runs (72 atoms, 18 k-points): from 24 s (bands at 1 k-point) to 5.2 min (bands at 320 k-points) on 16 vCPUs, summing to 11 min.", "BoltzTraP2, band interpolation and Boltzmann transport (72 atoms, 6 bands, 190 irreducible k-points): 4 s on 4 vCPUs (AMD EPYC).", "Together these used 3.0 vCPU-hours."]}}